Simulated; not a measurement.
{"formula": "SrLaPt2P2", "space_group": "P6_3/mmc", "property": "plasma frequency and Fermi velocity", "method": {"name": "r²SCAN", "program": "The DFT code and BoltzTraP2 26.3.1", "known_error": "In our tests on 28 metals, its plasma frequencies missed the measured ones by 13% in the median and were mostly too high, most of all in the magnets Fe and FeSn, at 1.7 and 2.6 times the measured."}, "notes": ["BoltzTraP2 interpolated the bands from 480 irreducible k-points. The sums over the Fermi surface are at 300 K, without spin–orbit coupling. The plasma frequency is Drude's, unscreened. All electrons are taken to have one mean free path λ, which isn't calculated. Correlations that make electrons heavier are left out."], "values": {"plasma_frequency_eV": 3.8, "rms_fermi_velocity_1e5_m_per_s": 7.49, "resistivity_times_mean_free_path_1e-16_ohm_m2": 26.4, "lowest_plasma_frequency_eV": 0.56, "highest_plasma_frequency_eV": 4.63, "resistivity_times_mean_free_path_along_best_axis_1e-16_ohm_m2": 17.8, "resistivity_times_mean_free_path_along_worst_axis_1e-16_ohm_m2": 703}, "structure": {"cell": {"a": 4.172, "c": 17.205}, "sites": [["Sr", "2b", 0, 0, 0.25], ["La", "2a", 0, 0, 0], ["Pt", "4f", "1/3", "2/3", 0.1224], ["P", "4f", "1/3", "2/3", 0.6192]], "relaxed_in": "r²SCAN", "starting_structure": "a calculated one, made by putting other elements into a structure from the Materials Project or the Crystallography Open Database and relaxing it with the learned potential PET-OMat"}, "ground_state": {"method": "r²SCAN", "program": "dft", "energy_above_hull_meV_per_atom": 0, "magnetic_order": "none"}, "notes_on_the_results": {"notes": ["The plasma frequency is 4.63 eV in the ab plane and 0.56 along c, with a root mean square of 3.80. On their own k-mesh, these sums have 0.21 states per eV and atom at the Fermi level.", "The resistivity times λ is 17.8 × 10⁻¹⁶ Ω m² in the ab plane and 703 along c, with a harmonic mean of 26.4."]}, "run_times": {"this_property": ["r²SCAN single point with band energies (12 atoms, 300 k-points, bands at 32 k-points): 19 s on 4 vCPUs (AMD EPYC).", "r²SCAN single point with band energies, 6 runs (12 atoms, 300 k-points): from 11 s (bands at 90 k-points) to 22 s (bands at 480 k-points) on 16 vCPUs (AMD EPYC), summing to 1.7 min.", "BoltzTraP2, band interpolation and Boltzmann transport, 4 runs (12 atoms, 10 bands): from 5 s (32 irreducible k-points) to 7 s (480 irreducible k-points) on 4 vCPUs (AMD EPYC), summing to 22 s.", "Together these used 30 vCPU-minutes."]}}